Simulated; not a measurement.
{"formula": "BiInO3", "space_group": "Pna2_1", "property": "point defect", "of": {"defect": "F on O's site", "site": ["O", "4a", 0.1671, 0.163, 0.2254]}, "method": {"name": "HSE06 supercell at one k-point, with the atoms held where r²SCAN left them after a search in PBEsol, and corrected for its size", "program": "VASP 6.6.1, with our DFT code for the band gap and the permittivities, and pydefect 0.10.1 for the correction", "known_error": "Twenty donors' levels were 0.13 eV from measured ones on average, but the eight deeper than 0.1 eV were 0.3 off and the worst 1.2."}, "notes": ["Charges from +1 to −1 were calculated, in a supercell of 80 atoms whose images lie 11.2 Å apart. There, at one mean-value k-point, away from Γ, VASP relaxed twelve defect structures with PBEsol, and then, with r²SCAN, the best at each charge that the defect held. A relaxation stops, often at its first step in the second functional, once it is predicted to gain under 4 meV more in the first or 8 meV in the second, and that gain is counted. One that runs out of steps may have up to 50 meV left. The size correction (after Kumagai and Oba) uses a static permittivity of 18 to 79 by axis. Of three sites it is on the one that is lowest at a charge of +1, by 0.07 and 0.10 eV in PBEsol. Its other charges were started only there, and on another site its levels may differ.", "Only the nearest neighbours are listed, so longer bonds may be left out.", "In such a compound of Bi, HSE06's gap may be too wide as well as too narrow, and the levels' depths err with it.", "The remaining notes are on the crystal's structure and ground state.", "With spin–orbit coupling a gap in r²SCAN is usually too narrow, so it needn't be nearer the real one than the gap without."], "values": {"host_band_gap_eV": 4.18, "stable_charges": [1, -1], "transition_levels": [{"charges": "+1/-1", "above_valence_band_eV": 3.26, "below_conduction_band_eV": 0.91}]}, "structure": {"cell": {"a": 5.965, "b": 5.624, "c": 8.436}, "sites": [["Bi", "4a", 0.062, 0.0049, 0], ["In", "4a", 0.0023, 0.5023, 0.2208], ["O", "4a", 0.0457, 0.611, 0.4619], ["O", "4a", 0.1671, 0.163, 0.2254], ["O", "4a", 0.2045, 0.197, 0.6427]], "relaxed_in": "r²SCAN", "starting_structure": "a calculated one from the Materials Project"}, "ground_state": {"method": "r²SCAN", "program": "our DFT code", "energy_above_hull_meV_per_atom": 29, "magnetic_order": "none"}, "notes_on_the_results": {"notes": ["VASP then ran HSE06 on four of the defect's structures and on the perfect cell, with the atoms held. Those are the states that were stable in r²SCAN or might become so, and the hybrid hasn't tested any other charge. The valence-band top is the perfect cell's highest level, moved by r²SCAN's step from its k-point to the true top, and the gap of 4.2 eV is HSE06's by our DFT code. These values leave out spin–orbit coupling, which narrows the ground state's gap by 0.41 eV.", "As the Fermi level rises through the gap, the defect's charge goes from +1 to −1. (+1/−1) lies 3.26 eV above the valence-band top and 0.91 eV below the conduction-band bottom. It takes more than one electron at once (negative U), and there the charge 0 lies 0.22 eV higher.", "Counting from the valence-band top, the study from r²SCAN's energies, in the same gap, has (+1/0) at 3.27 eV; (0/−1) unsettled at 3.33 eV. That study's energy at a charge of 0 isn't plain r²SCAN's, whose self-interaction tends to spread a carrier. The trapped electron's energy is taken from its orbital, as calculated in the same structure without that carrier.", "At a charge of +1, it has 2 In at 2.21 to 2.26 Å and 1 Bi at 2.69 Å, where O had 2 In at 2.15 to 2.21 Å and 1 Bi at 2.19 Å. At a charge of −1, it has 2 In at 2.14 to 2.47 Å and 2 Bi at 2.47 to 2.66 Å, where O had 2 In at 2.15 to 2.21 Å and 2 Bi at 2.19 to 2.85 Å (of which 1 Bi is now 3.20 Å away), and lies 1.2 Å off the site.", "With self-interaction taken out, the study in r²SCAN traps an electron 0.90 eV from the conduction-band bottom, at a charge of 0. Methods can differ by half an eV or more on such a carrier, even on one structure.", "The remaining notes are on the crystal's structure and ground state.", "Without spin–orbit coupling, a wide gap in r²SCAN of an oxide of Bi is typically within about 10% of the measured edge of absorption."]}, "run_times": {"this_property": ["Our DFT code, r²SCAN single point (20 atoms, 36 k-points): 16 s on 4 vCPUs (AMD EPYC).", "Our DFT code, HSE06 single point with band energies (20 atoms, 24 k-points, bands at 7 k-points): 2.0 min on 16 vCPUs (AMD EPYC).", "Our DFT code, r²SCAN single point with band energies (20 atoms, 64 k-points, bands at 4 k-points): 19 s on 4 vCPUs (AMD EPYC).", "Our DFT code, r²SCAN DFPT Γ-point phonons, permittivity and Born charges with their ground state (20 atoms, 36 k-points, further k-points of its own for the field's response): 62 s on 16 vCPUs (AMD EPYC).", "pydefect, finite-size charge corrections, 22 runs: 2 to 3 s each on 4 vCPUs (AMD EPYC), summing to 48 s.", "Its runs, timed or not, include those on the perfect crystal, and the semilocal search for the defect's structures."]}}